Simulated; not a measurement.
{"formula": "RbSnF5", "space_group": "C2/c", "property": "electric field gradients and quadrupole couplings", "method": {"name": "r²SCAN", "program": "dft", "known_error": "In our tests on 74 crystals, 83 quadrupole couplings of various elements lay typically 10% from the measured ones, and within 25% four times in five, though small ones can be far off."}, "notes": ["The gradients are for atoms at rest. Vzz is the tensor's principal value of largest size. A coupling is the size of eQVzz/h, for the isotope's tabulated quadrupole moment Q (Stone, IAEA, INDC(NDS)-0833, 2021). A site's number counts its element's sites in the structure's order.", "Spin–orbit coupling is left out, which can move the gradients at and beside Sn. In our tests it moved some heavy elements' by next to nothing, and Bi's in Bi₂Se₃ by over half.", "The remaining notes are on the crystal's structure and ground state.", "The gap of a halide in r²SCAN is typically 25 to 35% too narrow, by our tests."], "values": {"sites": {"Rb": {"Vzz_1e21_V_per_m2": -2.02, "asymmetry": 0.6, "Vzz_axis": "towards a neighbouring F", "isotope": "87Rb", "quadrupole_coupling_size_MHz": 6.54, "highest_NQR_line_MHz": 3.46}, "Sn": {"Vzz_1e21_V_per_m2": 21.6, "asymmetry": 0.24}, "F1": {"Vzz_1e21_V_per_m2": 14.5, "asymmetry": 0.13}, "F2": {"Vzz_1e21_V_per_m2": 12.3, "asymmetry": 0.17}, "F3": {"Vzz_1e21_V_per_m2": 13.3, "asymmetry": 0.09}}}, "structure": {"cell": {"a": 10.136, "b": 7.696, "c": 8.196, "beta": 113.09}, "sites": [["Rb", "4e", 0, 0.474, 0.25], ["Sn", "4a", 0, 0, 0], ["F", "4e", 0, 0.0405, 0.25], ["F", "8f", 0.0099, 0.2515, 0.9775], ["F", "8f", 0.2065, 0.0131, 0.6017]], "relaxed_in": "r²SCAN", "starting_structure": "a calculated one from the Alexandria database"}, "ground_state": {"method": "r²SCAN", "program": "dft", "energy_above_hull_meV_per_atom": 18, "magnetic_order": "none"}, "notes_on_the_results": {"notes": ["The remaining notes are on the crystal's structure and ground state.", "The crystal lies 18 meV per atom above another structure of this formula, one built by analogy with a form of RbIrF₅, in space group C2/c too but 16% smaller in volume."]}, "run_times": {"this_property": ["r²SCAN single point with electric field gradients (14 atoms, 144 k-points): 8 s on 16 vCPUs (Intel Xeon)."]}}